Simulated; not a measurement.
{"formula": "LaRhS3", "space_group": "Pnma", "property": "elastic stiffness", "method": {"name": "r²SCAN, from the stresses under strains of about 1% with the atoms relaxed, at 0 K", "program": "dft", "known_error": "In our tests of r²SCAN on semiconductors and insulators without moments, the bulk modulus was typically 6% from the measured one (167 crystals), and the shear modulus 4%, mostly too high (57)."}, "notes": ["The constants are the independent ones, in Voigt's notation, with x along a and y in the plane of a and b.", "The first three moduli are a polycrystal's, as Hill's means of Reuss's and Voigt's bounds, and they give the sound speeds and the Debye temperature. The hydrostatic bulk modulus is a single crystal's, in the limit of zero pressure. The minimum conductivity is Cahill's estimate of what vibrations alone would carry in the same solid fully disordered, at high temperature, and isn't the crystal's.", "An elastically stable crystal can still have unstable vibrations."], "values": {"bulk_modulus_GPa": 99.5, "shear_modulus_GPa": 46.3, "young_modulus_GPa": 120, "poisson_ratio": 0.3, "elastically_stable": true, "elastic_constants_GPa": {"C11": 126, "C12": 65.3, "C13": 85.5, "C22": 214, "C23": 61.5, "C33": 140, "C44": 49.5, "C55": 43.3, "C66": 66.1}, "density_g_per_cm3": 5.73, "hydrostatic_bulk_modulus_GPa": 98.4, "bulk_modulus_bounds_GPa": [98.4, 101], "shear_modulus_bounds_GPa": [42.9, 49.6], "universal_anisotropy_index": 0.8, "bulk_over_shear_modulus": 2.15, "young_moduli_along_x_y_z_GPa": [69.9, 176, 80.7], "linear_compressibilities_along_x_y_z_per_TPa": [4.39, 2.35, 3.42], "longitudinal_sound_speed_km_per_s": 5.3, "transverse_sound_speed_km_per_s": 2.84, "mean_sound_speed_km_per_s": 3.17, "debye_temperature_K": 351, "minimum_lattice_thermal_conductivity_W_per_m_K": 0.84}, "structure": {"cell": {"a": 7.827, "b": 3.829, "c": 13.073}, "sites": [["La", "4c", 0.0987, 0.25, 0.1708], ["Rh", "4c", 0.3307, 0.25, 0.9498], ["S", "4c", -0.002, 0.25, 0.4006], ["S", "4c", 0.1849, 0.25, 0.7879], ["S", "4c", 0.3395, 0.25, 0.5013]], "relaxed_in": "r²SCAN", "starting_structure": "a calculated one from the Alexandria database"}, "ground_state": {"method": "r²SCAN", "program": "dft", "energy_above_hull_meV_per_atom": 8, "magnetic_order": "none"}, "notes_on_the_results": {"notes": ["The remaining notes are on the crystal's structure and ground state.", "At its size, the gap in r²SCAN is typically 20 to 40% too narrow, by our tests, and can be under half the real one."]}, "run_times": {"this_property": ["r²SCAN relaxation in a fixed cell for the elastic constants, 7 runs (20 atoms, 128 k-points): from 94 s (5 steps) to 4.9 min (6 steps) on 4 vCPUs, summing to 19 min."]}}